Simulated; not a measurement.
{"formula": "C10H7BrClNO", "space_group": "P-1", "property": "electric field gradients and quadrupole couplings", "method": {"name": "r²SCAN+rVV10", "program": "dft", "known_error": "In our tests on 74 crystals, 83 quadrupole couplings of various elements lay typically 10% from the measured ones, and within 25% four times in five, though small ones can be far off."}, "notes": ["The gradients are for atoms at rest. Vzz is the tensor's principal value of largest size. A coupling is the size of eQVzz/h, for the isotope's tabulated quadrupole moment Q (Stone, IAEA, INDC(NDS)-0833, 2021). A site's number counts its element's sites in the structure's order.", "Our tests had no ²H, and no ¹⁴N in a molecule. Where water or a CH₃, NH₃ or NH₄ group turns, a measured coupling is an average, and can be far smaller.", "The remaining notes are on the crystal's structure and ground state.", "In a crystal of molecules, the gap in r²SCAN+rVV10 was typically 35 to 45% narrower than by G₀W₀ in our tests."], "caution": "Some of these results are doubtful; see the notes after them.", "values": {"sites": {"C1": {"Vzz_1e21_V_per_m2": 2.0, "asymmetry": 0.83}, "C2": {"Vzz_1e21_V_per_m2": 2.52, "asymmetry": 0.28}, "C3": {"Vzz_1e21_V_per_m2": 3.26, "asymmetry": 0.23}, "C4": {"Vzz_1e21_V_per_m2": -3.19, "asymmetry": 0.58}, "C5": {"Vzz_1e21_V_per_m2": 4.53, "asymmetry": 0.29}, "C6": {"Vzz_1e21_V_per_m2": 3.4, "asymmetry": 0.72}, "C7": {"Vzz_1e21_V_per_m2": 3.0, "asymmetry": 0.07}, "C8": {"Vzz_1e21_V_per_m2": -3.61, "asymmetry": 0.63}, "C9": {"Vzz_1e21_V_per_m2": 2.51, "asymmetry": 0.25}, "C10": {"Vzz_1e21_V_per_m2": -2.12, "asymmetry": 0.64}, "H1": {"Vzz_1e21_V_per_m2": 2.84, "asymmetry": 0.07, "isotope": "2H", "quadrupole_coupling_size_MHz": 0.196, "highest_NQR_line_MHz": 0.151}, "H2": {"Vzz_1e21_V_per_m2": 2.75, "asymmetry": 0.03, "isotope": "2H", "quadrupole_coupling_size_MHz": 0.19, "highest_NQR_line_MHz": 0.144}, "H3": {"Vzz_1e21_V_per_m2": 2.68, "asymmetry": 0.06, "isotope": "2H", "quadrupole_coupling_size_MHz": 0.185, "highest_NQR_line_MHz": 0.142}, "H4": {"Vzz_1e21_V_per_m2": 2.78, "asymmetry": 0.03, "isotope": "2H", "quadrupole_coupling_size_MHz": 0.192, "highest_NQR_line_MHz": 0.146}, "H5": {"Vzz_1e21_V_per_m2": 2.94, "asymmetry": 0.08, "isotope": "2H", "quadrupole_coupling_size_MHz": 0.203, "highest_NQR_line_MHz": 0.156}, "H6": {"Vzz_1e21_V_per_m2": 2.91, "asymmetry": 0.08, "isotope": "2H", "quadrupole_coupling_size_MHz": 0.201, "highest_NQR_line_MHz": 0.155}, "H7": {"Vzz_1e21_V_per_m2": 2.86, "asymmetry": 0.08, "isotope": "2H", "quadrupole_coupling_size_MHz": 0.198, "highest_NQR_line_MHz": 0.152}, "O": {"Vzz_1e21_V_per_m2": 13.2, "asymmetry": 0.13, "isotope": "17O", "quadrupole_coupling_size_MHz": 8.15, "highest_NQR_line_MHz": 2.44}, "N": {"Vzz_1e21_V_per_m2": -8.28, "asymmetry": 0.01, "isotope": "14N", "quadrupole_coupling_size_MHz": 4.09, "highest_NQR_line_MHz": 3.08}, "Br": {"Vzz_1e21_V_per_m2": 71.6, "asymmetry": 0.03, "isotope": "79Br", "quadrupole_coupling_size_MHz": 534, "highest_NQR_line_MHz": 267}, "Cl": {"Vzz_1e21_V_per_m2": 34.5, "asymmetry": 0.14, "Vzz_axis": "towards a neighbouring C", "isotope": "35Cl", "quadrupole_coupling_size_MHz": 68.2, "highest_NQR_line_MHz": 34.2}}}, "structure": {"cell": {"a": 5.487, "b": 7.25, "c": 12.217, "alpha": 89.72, "beta": 98.19, "gamma": 99.35}, "sites": [["C", "2i", 0.016, 0.2398, 0.0294], ["C", "2i", 0.0591, 0.142, 0.2194], ["C", "2i", 0.0855, 0.8555, 0.8833], ["C", "2i", 0.1335, 0.7587, 0.078], ["C", "2i", 0.1559, 0.6082, 0.355], ["C", "2i", 0.2093, 0.693, 0.2516], ["C", "2i", 0.2628, 0.332, 0.0462], ["C", "2i", 0.3052, 0.2334, 0.2338], ["C", "2i", 0.408, 0.3301, 0.1485], ["C", "2i", 0.4182, 0.7892, 0.2169], ["H", "2i", 0.0155, 0.932, 0.7123], ["H", "2i", 0.0367, 0.4724, 0.3446], ["H", "2i", 0.2759, 0.9298, 0.8977], ["H", "2i", 0.3262, 0.6008, 0.411], ["H", "2i", 0.3414, 0.4018, 0.978], ["H", "2i", 0.3997, 0.1719, 0.7352], ["H", "2i", 0.4, 0.5997, 0.8378], ["O", "2i", 0.0239, 0.6733, 0.1623], ["N", "2i", 0.3682, 0.8293, 0.1071], ["Br", "2i", 0.0365, 0.2426, 0.5597], ["Cl", "2i", 0.4939, 0.2236, 0.3598]], "relaxed_in": "r²SCAN+rVV10", "starting_structure": "a measured one from the Crystallography Open Database"}, "ground_state": {"method": "r²SCAN+rVV10", "program": "dft", "energy_above_hull_meV_per_atom": 314, "magnetic_order": "none"}, "notes_on_the_results": {"notes": ["By Löwdin's projections, Cl's p orbital along the axis of Vzz holds 1.28 electrons, and the two across it 1.94 each on average. These counts move charge from anions to cations, so they compare only between sites with like neighbours, and to about 0.03 electron. In our tests such counts followed large changes of a gradient, but not always those of about 10%.", "Where the asymmetry is near 1, Vzz's sign and axis say little.", "The remaining notes are on the crystal's structure and ground state.", "Its volume ends 8% smaller than in the measured structure from which it began. The calculation leaves out thermal and zero-point expansion."]}, "run_times": {"this_property": ["r²SCAN+rVV10 single point with electric field gradients (42 atoms, 100 k-points): 19 s on 16 vCPUs (AMD EPYC).", "r²SCAN+rVV10 single point (42 atoms, 100 k-points): 29 s on 16 vCPUs (AMD EPYC).", "Together these used 13 vCPU-minutes."]}}